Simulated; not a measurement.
{"defect": "a vacancy of P", "passivant": "N", "place": "2.0 Å into the InP from interface 1, the upper cation-terminated (001) face of InP under Al₂O₃", "stack": "Al₂O₃ on In-terminated InP(001)", "series": ["the passivants of one P vacancy (at P89, a vacancy of P) in a stack of Al₂O₃ on In-terminated InP(001), by the passivant"], "model": "The clean cell has 262 atoms and is 11.8 × 11.8 Å in the plane. It repeats 19 Å of InP and 13 Å of amorphous Al₂O₃, with no vacuum. The cell is a periodic stack of 19 Å of InP(001), at its own r²SCAN lattice in the plane, and 13 Å of amorphous Al₂O₃, of about 3.2 g/cm³. The channel's two faces have 34 In–O and 2 In–H bonds. The film has just enough oxygen to close every shell. The learned potentials NEP89 and PET-MAD melted the film and cooled it over about 140 ps, with restraints that kept the faces' chosen bonds, the layers and a small dipole, and kept it from crystallising. It was chosen from several such quenches for a clean gap and a weak field in the channel, in r²SCAN, as Al₂O₃ on cation-terminated In₀.₅Ga₀.₅As(001), whose elements were then changed. r²SCAN made and undid 12 defects in it, to let it settle, and relaxed its atoms and its period. A real interface has many local structures, and this is only one model. The disorder of so small a cell leaves a built-in field of about 0.5 V/nm in the film, in HSE06, which shifts its levels with depth.", "method": "Plane-wave PAW DFT in our DFT code, with waves that fade out about a cutoff of 510 eV and end at 561, the one k-point (¼, ¼, ¼) and 0.01 eV of Gaussian smearing. The meta-GGA r²SCAN and the screened hybrid HSE06 each relaxed all the atoms, at a fixed lattice. The learned potential PET-MAD, which knows no charge, relaxed 78 starts of the bare defect and 50 with the passivant, and proposed their forms. Rough neutral single points, and then the relaxed states' orbitals, suggested which charges could be stable with the Fermi level between about -0.2 and 1.6 eV on HSE06's scale below. No charge past ±4 was tried, nor past ±2 in a cell that differs from the clean one only by an O atom or an added H. r²SCAN relaxed the likeliest forms, and any that were built by rule, with the charge +3, +2, +1, 0, −1, −2, −3 or −4 when bare and +1, 0, −1 or −2 with the passivant. In each charge that the bare defect or the passivated one held, it also relaxed any new form among the lowest two that another learned potential found from those forms and 32 or more distortions. For the bare and the passivated defect that search had two rounds, whose starts and forms are counted together, repeats included. The second had more and other distortions, and handed up to twice as many forms to r²SCAN. HSE06 relaxed the lowest of them, and further starts. Each charge's lowest state was then solved again with a free spin and a search for lower electronic states. A charge counts only if it stays at the defect, and its periodic images are removed by this study's own solution of Komsa and Pasquarello's model for layered dielectrics. The single points are only of the charges that HSE06 holds. So small a cell can't show a shallow level. A layer's band edges are calculated apart, in the same functional on a k-mesh, and lined up by the potential at its inner atoms. They are the bulk material's, and lack a thin layer's confinement, though a monolayer's are those of the lone sheet. A crystal's have r²SCAN's shift from spin–orbit coupling, which nothing else has, and a glass's lie in the tails of its bands. No energy has vibrations or temperature.", "known_errors": "Against 10 measured activation energies of H₂'s reaction with dangling bonds and of the H's loss, with zero-point terms, HSE06 was 0.35 eV off on average (16% of their size). That missed our marks, but beat predicting no change between like cases. The others' mean misses were: HISS 0.36 eV (17%), r²SCAN 0.39 eV (18%). At the Si and Ge of a channel, its barriers counted from H₂ in the gas were on average 0.33 eV too low (21%), and its energies to free an H atom 0.48 eV too high (18%). Some of the measured barriers count from H₂ dissolved in the oxide, which could move that first error by 0.1 eV (6%) either way. Those are all in Si, SiGe, SiC or SiO₂, and no other material's, passivant's or step's energy was checked. r²SCAN's anharmonic X–H stretches were on average 2.6% from 12 measured ones, some of them on free surfaces. That failed our check, as it did no better between like cases than predicting no change. Against 10 measured levels of dangling bonds at Si and SiC under SiO₂, HSE06 was 0.58 eV off on average (28% of the gap). That failed our check, as it did no better between like cases than predicting no change. On Si its +1/0 levels were on average 0.31 eV too low (28%), and its 0/−1 levels 0.13 eV too high (12%). On SiC those of a C adatom over a second-layer C, which may not be the measured centre, were 2.01 eV too high (62%). Against 46 measured levels of main-group defects in bulk crystals, placed in the middle of such stacks' channels, HSE06 gave a value for 43, and was 0.13 eV off on average (7% of the gap). That missed our marks, but beat predicting no change between like cases. Against 24 measured levels of transition metals placed likewise, HSE06 was 0.18 eV off on average (13% of the gap). That passed our check. Against 9 measured levels in insulators, which are less surely assigned, HSE06 gave a value for 7, and was 0.54 eV off on average (8% of the insulator's calculated gap), mostly too low. That missed our marks, but beat predicting no change between like cases. Against 36 measured valence offsets at insulators, HSE06 was 0.73 eV off on average (36% of their size), mostly too low. That missed our marks, but beat predicting no change between like cases. HSE06's isotropic hyperfine couplings were a median of 22% from 9 measured ones. That missed our marks, but beat predicting no change between like cases. This stack's HSE06 barrier for electrons from the valence edge of InP into amorphous Al₂O₃, as a mean over its interfaces, is 0.16 eV (4%) over the median of 2 laboratories' measurements, which span 0.6 eV. A 4×4 k-mesh moved r²SCAN's formation energies of seven defects by up to 0.03 eV (about 1%) in a stack on Si that is 12 Å wide, and a Si vacancy's by 0.18 eV (about 5%) in one of 11 Å. The search for forms had one round unless the method says two, and it can miss a lower one, above all in a glass. After one round, a harder search put some charge over 0.1 eV lower in r²SCAN in 18 of 70 random defects, by 0.55 eV on average (19% of those formation energies) and up to 1.3. After two, a third round did so in 8 of 50 others, by 0.47 eV on average (23% of those formation energies) and up to 1.0. A state with fewer than two unpaired electrons had our DFT code's light search for lower electronic states, and its standard one lowered none of 180 such states. In 139 defects, VASP's r²SCAN levels on the same structures differed by 0.02 eV on average (0.8% of the first layer's HSE06 gap). In 73 cases drawn at random, a wider search from another seed found a passivated form over 0.1 eV lower in r²SCAN for 21, by up to 3.44 eV (74% of its binding energy). In 69 cases, VASP's r²SCAN binding energy on the same structures differed by 0.03 eV on average (0.5%).", "notes": ["Bare: In HSE06 these atoms have left their sites in the clean stack, by up to 1.7 Å: in charge +1, 0 and −1, In99. The energies and levels of such a charge include that rearrangement.", "Bare: In charge +1 the atoms ended in different forms in HSE06 and r²SCAN, so part of their difference is one of structure.", "Bare: At a level outside the gap of InP, one of the two charges would in time give its carrier to those bands. It stays at the defect here, since this thin cell's gap is wider or its own atoms hold it.", "With the passivant: None of the other charges that were tried gave HSE06 a deep level in that range. This cell can't show a shallow level.", "Bare: In a separate study, in a cell of twice the area, charge 0 didn't stay at the defect or gave no result, so it may be bound only by the small cell.", "Bare: In HSE06's charge −1 the atoms that have moved or rebonded reach nearly or right across the cell, so that form may need its own periodic images. "], "conventions": "Edges, levels and orbitals count from each functional's own valence edge of InP, where that layer comes nearest to the bare defect. A built-in field makes that edge vary with depth, which moves any energy that changes the charge. A binding energy is what it takes to remove the passivant, and a reaction energy is negative where passivation gives energy off. An energy at an edge or at mid-gap has the Fermi level there in InP, and each defect in its lowest held charge. Atoms keep their numbers in the clean stack, added ones follow those, and z runs across the layers. Each near atom is at its periodic image nearest the defect, so a bond may cross the cell's edge. An IAO charge is an atom's charge in our DFT code's intrinsic atomic orbitals.", "band_edges_eV": {"HSE06": {"InP": {"valence": 0.0, "conduction": 1.32}, "amorphous Al₂O₃": {"valence": -1.73, "conduction": 3.7}}, "HISS": {"InP": {"valence": 0.0, "conduction": 1.7}, "amorphous Al₂O₃": {"valence": -2.2, "conduction": 4.31}}, "TASK": {"InP": {"valence": 0.0, "conduction": 1.78}, "amorphous Al₂O₃": {"valence": -1.27, "conduction": 4.85}}, "r²SCAN": {"InP": {"valence": 0.0, "conduction": 1.0}, "amorphous Al₂O₃": {"valence": -1.17, "conduction": 3.21}}, "G₀W₀ from HSE06, in the bulk crystal, on HSE06's scale, with no like correction to the defect's levels": {"known_error": "G₀W₀'s edges aren't shown to be better than the hybrids'. It has no vertex terms or vibrations, its gap of Si is 1.41 eV, or 26% over the 1.12 measured at room temperature, and a start from r²SCAN made seven crystals' gaps 6 to 15% narrower.", "InP": {"valence": -0.57, "conduction": 0.9}}}, "binding_energy_eV": {"against a free N atom": {"with both in charge 0": {"HSE06": 5.38, "HISS": 5.16, "r²SCAN": 5.53}, "at the valence edge": {"HSE06": 4.18, "HISS": 3.46, "r²SCAN": 4.65}, "at mid-gap": {"HSE06": 4.84, "HISS": 4.59, "r²SCAN": 5.15}, "at the conduction edge": {"HSE06": 5.31, "HISS": 4.99, "r²SCAN": 5.51}}}, "reaction_energy_at_mid-gap_eV": {"exchanging atoms with N₂ molecules": {"HSE06": 0.07, "HISS": 0.1, "r²SCAN": -0.36}, "from NH₃, giving off 3/2 H₂": {"HSE06": 1.18, "HISS": 1.32, "r²SCAN": 0.63}}, "effect on the gap of InP": {"bare, it has a deep level in the gap; with the passivant, it is neutral across the gap": ["HSE06", "HISS", "r²SCAN"]}, "lowest_held_charges_as_the_Fermi_level_rises_through_that_gap": {"bare": {"HSE06": ["+1", "0", "−1"], "HISS": ["+3", "+1", "0", "−1"], "TASK": ["+1", "0", "−1"], "r²SCAN": ["+1", "0", "−1"]}, "passivated": {"HSE06": ["0"], "HISS": ["0"], "r²SCAN": ["0"]}}, "charge_transition_levels_eV": {"bare": {"+3/+2, which are never the lowest together in HSE06": {"HSE06": 0.58, "HISS": 0.73, "TASK": 0.13, "r²SCAN": 0.24}, "+3/+1": {"HSE06": -0.01, "HISS": 0.14, "TASK": -0.28, "r²SCAN": -0.33}, "+2/+1, which are never the lowest together in HSE06": {"HSE06": -0.6, "HISS": -0.46, "TASK": -0.68, "r²SCAN": -0.9}, "+1/0": {"HSE06": 1.2, "HISS": 1.42, "TASK": 0.94, "r²SCAN": 0.88}, "0/−1": {"HSE06": 1.26, "HISS": 1.54, "TASK": 1.15, "r²SCAN": 0.99}}, "passivated": "No deep level was found."}, "agreement_of_the_functionals": {"spread_of_the_binding_energy_at_mid-gap": "0.56 eV, or 12% of HSE06's binding energy", "all_give_the_reaction_with_the_elements_one_sign": false, "all_give_one_effect_on_the_gap": true}, "bare_at_mid-gap_in_HSE06": [{"charge": "+1", "net_spin_moment_mu_B": 0, "atoms": [{"atom": "In98", "bonds_angstrom": {"O110": 2.084, "O107": 2.119, "P90": 2.456, "In99": 2.872}, "bond_angles_degrees": [89.0, 91.9, 93.4, 100.6, 116.3, 150.6], "iao_charge": 0.68, "iao_charge_in_the_clean_stack": 0.81}, {"atom": "In84", "bonds_angstrom": {"P74": 2.483, "P75": 2.503, "P92": 2.515}, "bond_angles_degrees": [115.3, 118.7, 119.3], "iao_charge": 0.42, "iao_charge_in_the_clean_stack": 0.33}, {"atom": "In81", "bonds_angstrom": {"P94": 2.463, "P78": 2.516, "P73": 2.54}, "bond_angles_degrees": [111.4, 115.6, 129.1], "iao_charge": 0.43, "iao_charge_in_the_clean_stack": 0.33}, {"atom": "In99", "bonds_angstrom": {"O105": 2.105, "O111": 2.166, "O137": 2.17, "In98": 2.872}, "bond_angles_degrees": [84.2, 86.6, 88.1, 91.3, 107.0, 163.9], "iao_charge": 0.79, "iao_charge_in_the_clean_stack": 1.0}, {"atom": "P94", "bonds_angstrom": {"In81": 2.463, "In102": 2.532, "In86": 2.554}, "bond_angles_degrees": [90.2, 102.8, 108.9], "iao_charge": -0.38, "iao_charge_in_the_clean_stack": -0.35}, {"atom": "In97", "bonds_angstrom": {"O109": 2.042, "O107": 2.088, "O112": 2.181, "P91": 2.548}, "bond_angles_degrees": [82.7, 96.8, 106.8, 114.1, 116.5, 138.3], "iao_charge": 1.05, "iao_charge_in_the_clean_stack": 0.86}, {"atom": "P96", "bonds_angstrom": {"In104": 2.482, "In83": 2.517, "In88": 2.545}, "bond_angles_degrees": [95.1, 98.4, 102.0], "iao_charge": -0.34, "iao_charge_in_the_clean_stack": -0.31}, {"atom": "O184", "bonds_angstrom": {"Al202": 1.715, "Al143": 1.772, "Al207": 1.836}, "bond_angles_degrees": [89.7, 129.2, 134.8], "iao_charge": -0.92, "iao_charge_in_the_clean_stack": -0.9}], "distances_across_the_defect_angstrom": {"In98–In99": 2.87, "In84–In99": 3.87, "In98–In81": 4.51, "In98–In84": 4.6, "In81–In99": 4.89, "In84–In81": 5.16}, "new_bonds_angstrom": {"In97–O112": 2.18, "In98–In99": 2.87, "In99–O137": 2.17, "Al143–O184": 1.77}, "broken_bonds_angstrom": {"P94–In97": 3.56, "P96–In99": 4.15, "In99–O184": 3.58, "O112–Al143": 3.01}, "largest_move_of_a_host_atom_angstrom": {"within 5 Å": 1.57, "beyond": 1.12}, "localised_orbitals": [{"eV": 1.72, "spin": "both", "filling": 0.0, "share_on_the_near_atoms": 0.64, "largest_shares": {"In84": 0.28, "In98": 0.07, "In99": 0.07, "P75": 0.06}}, {"eV": 1.96, "spin": "both", "filling": 0.0, "share_on_the_near_atoms": 0.48, "largest_shares": {"In81": 0.2, "In84": 0.05, "P73": 0.04, "P78": 0.04}}, {"eV": 2.52, "spin": "both", "filling": 0.0, "share_on_the_near_atoms": 0.43, "largest_shares": {"In99": 0.11, "In98": 0.08, "In84": 0.06, "P90": 0.05}}], "included_correction_for_periodic_images_eV": 0.05}], "passivated_in_HSE06": [{"charge": "0", "net_spin_moment_mu_B": 0, "atoms": [{"atom": "N263", "bonds_angstrom": {"In99": 2.135, "In98": 2.229, "In84": 2.248, "In81": 2.329}, "bond_angles_degrees": [99.2, 102.0, 104.2, 109.6, 118.2, 124.3], "iao_charge": -0.86}, {"atom": "P96", "bonds_angstrom": {"In104": 2.479, "In83": 2.536, "In88": 2.541}, "bond_angles_degrees": [97.4, 97.4, 101.7], "iao_charge": -0.35, "iao_charge_in_the_clean_stack": -0.31}, {"atom": "In99", "bonds_angstrom": {"O105": 2.024, "O111": 2.083, "N263": 2.135, "O137": 2.236}, "bond_angles_degrees": [83.9, 85.0, 112.3, 113.2, 120.8, 125.4], "iao_charge": 1.18, "iao_charge_in_the_clean_stack": 1.0}, {"atom": "O184", "bonds_angstrom": {"Al202": 1.709, "Al207": 1.809, "Al143": 2.017}, "bond_angles_degrees": [87.7, 127.6, 138.2], "iao_charge": -0.92, "iao_charge_in_the_clean_stack": -0.9}], "new_bonds_angstrom": {"In81–N263": 2.33, "In84–N263": 2.25, "In98–N263": 2.23, "In99–O137": 2.24, "In99–N263": 2.14, "Al143–O184": 2.02}, "broken_bonds_angstrom": {"P96–In99": 3.64, "In99–O184": 3.18}, "largest_move_of_a_host_atom_angstrom": {"within 5 Å": 1.11, "beyond": 0.45}, "included_correction_for_periodic_images_eV": 0.0, "near_atoms_angstrom": {"N263": [0.0, 0.0, 0.0], "In99": [-0.39, 1.19, 1.73], "In98": [1.16, -1.65, 0.96], "In84": [1.08, 1.39, -1.4], "In81": [-1.63, -1.18, -1.17], "O107": [-0.4, -2.43, 2.14], "O111": [-1.18, 0.08, 3.3], "O137": [1.39, 1.39, 3.08], "O105": [-0.42, 3.22, 1.77], "O110": [2.46, -1.22, 2.54], "P74": [2.62, 0.1, -2.95], "P73": [-0.34, -2.69, -2.88], "P92": [2.65, 3.01, -0.08], "Al145": [-0.78, -1.62, 3.65], "P75": [-0.33, 3.03, -2.83], "P90": [2.81, -3.09, -0.14], "P78": [-3.18, 0.13, -2.81], "P96": [-3.17, 2.95, 0.17], "Al202": [-1.47, 1.02, 4.77], "In83": [-1.98, 4.49, -1.45], "In88": [-4.69, 1.63, -1.39], "O184": [-1.78, 2.6, 4.21], "Al143": [-0.79, 4.08, 3.26], "In104": [-4.86, 4.57, 0.97], "Al207": [-2.8, 3.88, 4.99]}}], "charges_tried_and_not_held_with_the_passivant": {"HSE06": {"+1": "a hole lay in the stack's own filled states, wholly or in part", "−1": "an electron lay in the stack's own empty states, wholly or in part"}, "r²SCAN": {"+1": "a hole lay in the stack's own filled states, wholly or in part", "−1": "an electron lay in the stack's own empty states, wholly or in part", "−2": "the charge or a change of bonds went elsewhere in the stack"}}, "run_times": ["r²SCAN relaxation in our DFT code (262 atoms): 101 s on 16 vCPUs (AMD EPYC).", "search of the defect's forms with the learned potential PET-MAD, 4 runs (261 to 262 atoms): 232 to 415 s each on 16 vCPUs (AMD EPYC).", "r²SCAN single point with a search for lower states in our DFT code (262 atoms): 168 s on 16 vCPUs (AMD EPYC).", "r²SCAN rough single points on the proposed forms in our DFT code, 7 runs (261 to 262 atoms): 139 to 194 s each on 16 vCPUs (AMD EPYC, AMD EPYC 9755, Intel Xeon, Intel Xeon 6975P-C).", "r²SCAN relaxation in our DFT code, 67 runs (261 to 262 atoms): 13 to 84 s each on one H100.", "relaxations with a learned potential, and not DFT, 15 runs (261 to 262 atoms): 7 to 22 s each on one shared H100.", "r²SCAN single point with a search for lower states in our DFT code, 8 runs (261 to 262 atoms): 14 to 18 s each on one H100.", "HSE06 relaxation in our DFT code (262 atoms): 233 s on 32 vCPUs (AMD EPYC).", "HSE06 single point with a search for lower states in our DFT code (262 atoms): 54 s on one H200.", "HSE06 relaxation in our DFT code, 14 runs (261 to 262 atoms): 21 to 44 s each on one H100.", "HSE06 single point with a search for lower states in our DFT code, 6 runs (261 to 262 atoms): 45 to 52 s each on one H100.", "HISS single point with a search for lower states in our DFT code, 6 runs (261 to 262 atoms): 62 to 83 s each on one H100.", "HISS single point with a search for lower states in our DFT code (262 atoms): 61 s on one H200.", "TASK single point with a search for lower states in our DFT code, 5 runs (261 atoms): 16 to 19 s each on one H100.", "TASK single point with a search for lower states in our DFT code (262 atoms): 163 s on 16 vCPUs (AMD EPYC)."]}